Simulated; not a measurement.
{"formula": "Ca8MgAu2", "space_group": "C2/m", "property": "orbital make-up of the electronic states", "method": {"name": "r²SCAN, with Löwdin's projections of the states", "program": "our DFT code", "known_error": "In our tests on 61 crystals, our DFT code and VASP agreed within 0.05 eV on a centre and 1 point on a share nine times in ten, but another choice of orbitals often changes a share by 10 to 60% of itself, and typically moves a centre by 0.1 eV, or by 0.3 for an early metal's d and 0.7 for a metal's p."}, "notes": ["Our DFT code projects the states on free atoms' orbitals, made orthogonal by Löwdin's method, and our own script averages over energy, so counts and shares are approximate.", "A shell's centre is the mean energy of the middle 80% of its filled states, over all its element's atoms, and its marks are the means around their 10% and 90% points. Its count includes its share of the bonds, so a formally empty shell has one too.", "Energies are from the Fermi level, and states are counted down to −12 eV. A shell may have gaps between its marks, so its centre is a mean and needn't be a level. Weight in a distant band can pull a mark far out, and the centre too.", "Densities of states are of both spins, and are converged to about 5%, except beside narrow peaks and in dips. Those at the Fermi level are averaged over about 0.1 eV, so beside a steep edge they take in its tail.", "The rest of the states lies in shells that aren't named, such as most elements' outer s, or in no orbital, as between the atoms. Most metals' empty p shells aren't projected on, so their neighbours' counts and shares take in part of that weight.", "The empty d shell of Ca is projected on for the shares, and not for the counts.", "The d shell of Ca is wide enough to take in part of the neighbours' states, so its weight at the Fermi level can be too high.", "These states are calculated without spin–orbit coupling, which would split Au 5d."], "values": {"filled_shells": {"Au 5d": {"electrons_per_atom": 9.8, "centre_eV": -4.89, "lower_mark_eV": -5.0, "upper_mark_eV": -4.7}}, "states_at_the_fermi_level_per_eV_per_atom": 0.7, "mean_states_per_eV_per_atom_in_ranges_from_the_fermi_level": {"−1.5 to 0 eV": 0.55, "−0.3 to 0 eV": 0.78, "0 to 0.3 eV": 0.75, "0 to 1.5 eV": 1.06}, "shares_at_the_fermi_level_percent": {"Ca 3d": 60, "Au 5d": 1, "the rest": 39}, "states_at_the_fermi_level_per_eV_per_atom_of_its_element": {"Ca 3d": 0.57, "Au 5d": 0.032}}, "structure": {"cell": {"a": 9.431, "b": 13.773, "c": 5.881, "beta": 103.98}, "sites": [["Ca", "4g", 0, 0.2482, 0], ["Ca", "4i", 0.382, 0, 0.2006], ["Ca", "8j", 0.1951, 0.1317, 0.584], ["Mg", "2a", 0, 0, 0], ["Au", "4h", 0, 0.3161, 0.5]], "relaxed_in": "r²SCAN", "starting_structure": "a calculated one from the Alexandria database"}, "ground_state": {"method": "r²SCAN", "program": "our DFT code", "energy_above_hull_meV_per_atom": 42, "magnetic_order": "none"}, "notes_on_the_results": {"notes": ["Within 1.5 eV of the Fermi level the density of states, per eV and atom and averaged over about 0.1 eV, is highest (1.41) at +1.10 eV. Within 1.5 eV of the Fermi level it is lowest (0.29) at −1.45 eV."]}, "run_times": {"this_property": ["Our DFT code, r²SCAN single point with density of states, 2 runs (11 atoms, 150 k-points, 972-point k-mesh for the density of states): 41 to 48 s each on 16 vCPUs (AMD EPYC).", "Of these, the runs added for the analysis of the shells (methods run: r²SCAN) used 11 vCPU-minutes.", "Of these, the runs added for the analysis of the Fermi level (methods run: r²SCAN) used 13 vCPU-minutes.", "A calculation may also rest on runs that weren't added for it."]}}